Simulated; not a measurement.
{"formula": "LaAu3", "space_group": "Fm-3m", "property": "band gap", "method": {"name": "HSE06, without phonons or spin–orbit coupling", "program": "dft", "known_error": "In our tests HSE06 closed several narrow gaps, of up to 0.3 eV, and an optical one of 0.75 eV. A zero can also be false where the real crystal has a lower symmetry."}, "caution": "The crystal's structure or ground state is in some doubt; see the notes after the results.", "structure": {"cell": {"a": 7.102}, "sites": [["La", "4a", 0, 0, 0], ["Au", "4b", 0.5, 0.5, 0.5], ["Au", "8c", 0.25, 0.25, 0.25]], "relaxed_in": "r²SCAN", "starting_structure": "a calculated one from the Alexandria database"}, "values": {"band_gap_eV": 0.0, "band_gap_with_spin_orbit_eV": null}, "ground_state": {"method": "r²SCAN", "program": "dft", "energy_above_hull_meV_per_atom": 69, "band_gap_eV": 0.0, "band_gap_with_spin_orbit_eV": 0.0, "magnetic_order": "none"}, "notes_on_the_results": {"notes": ["HSE06 with spin–orbit coupling wasn't run, since so plain a metal would have no gap with it either.", "The remaining notes are on the crystal's structure and ground state.", "The crystal lies 69 meV per atom above another structure of this formula, one from our own calculations in space group P2_1/m."]}, "run_times": {"this_property": ["HSE06 single point with band energies (4 atoms, 6×6×6 k-mesh, bands at 4 k-points): 19 s on 16 vCPUs (Intel Xeon)."]}}